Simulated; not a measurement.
{"formula": "Na2LaBiSe4", "space_group": "P2/m", "property": "refractive index and optical absorption", "method": {"name": "r²SCAN with spin–orbit coupling, by independent particles, with the shift that would give HSE06's gap without the coupling, and without excitons, local fields or phonons", "program": "dft", "known_error": "In our tests it missed 15 measured gaps of compounds of Tl, Pb or Bi by 0.4 eV on average, mostly too low, and eight refractive indices were 4% too high."}, "notes": ["Each transition is smeared by 0.1 eV, which limits how well an onset is placed.", "r²SCAN misplaces the f levels of La, so the transitions from or to them are unreliable.", "The remaining notes are on the crystal's structure and ground state.", "Without spin–orbit coupling, the gap in r²SCAN+rVV10 of a compound of Pb, Bi or Po can be far wider than the real one, as it is in PbTe and Bi₂Te₃.", "With spin–orbit coupling a gap in r²SCAN+rVV10 is usually too narrow, so it needn't be nearer the real one than the gap without."], "caution": "Some of these results are doubtful; see the notes after them.", "values": {"refractive_index_at_long_wavelengths": 2.82, "electronic_permittivity": 7.93, "refractive_index_at_589_nm": 3.5, "refractive_index_at_589_nm_by_polarisation": {"at 9° from c": 3.19, "nearly perpendicular to the bc plane": 3.52, "along b": 3.77}, "birefringence_at_long_wavelengths": 0.242, "birefringence_at_589_nm": 0.58, "abbe_number": null, "onset_of_direct_absorption_at_1_per_μm_eV": 2.07, "onset_above_band_gap_eV": 0.34, "onset_of_direct_absorption_at_10_per_μm_eV": 2.35, "direct_absorption_at_589_nm_per_μm": 1.4, "efficiency_of_an_ideal_solar_cell_0.5_μm_thick_by_direct_absorption_percent": 17.3}, "structure": {"cell": {"a": 7.382, "b": 4.268, "c": 7.337, "beta": 109.63}, "sites": [["Na", "1a", 0, 0, 0], ["Na", "1e", 0.5, 0.5, 0], ["La", "1f", 0, 0.5, 0.5], ["Bi", "1g", 0.5, 0, 0.5], ["Se", "2m", 0.2526, 0, 0.743], ["Se", "2n", 0.2573, 0.5, 0.2573]], "relaxed_in": "r²SCAN+rVV10", "starting_structure": "a calculated one from the Alexandria database"}, "ground_state": {"method": "r²SCAN+rVV10", "program": "dft", "energy_above_hull_meV_per_atom": 4, "magnetic_order": "none"}, "notes_on_the_results": {"notes": ["Every transition is moved up by 0.26 eV, which without the coupling would make the least direct gap 2.47 eV, as in HSE06. The coupling narrows r²SCAN's least direct gap by 0.46 eV, to 1.75 eV, which the shift makes 2.01 eV. It narrows r²SCAN's band gap by 0.40 eV, and the same change turns the 2.13 eV in HSE06 into 1.73 eV.", "The absorption at 589 nm is rough: near that height above the edge, a sum on this k-mesh without the coupling is up to 30% off the converged absorption. The absorption that is given below without the coupling is the converged one.", "The polarisations' onsets lie close together: their spread, from where one reaches 1 per μm to where all do, is 0.08 eV.", "Up to 9 eV, the mean ε₂, smoothed by 0.1 eV, has peaks of 9.9 at 2.8 eV and 11 at 4.4 eV.", "Light of 589 nm lies above the direct gap, so the index there is the real part of a complex one, which we haven't tested and which can change fast with the wavelength. The mean index rises by 0.6185 from 656 to 486 nm, for an Abbe number of 4.1, which doesn't count, since the crystal absorbs at or near those wavelengths.", "Sunlight (AM1.5G) offers 21.6 mA/cm² above the band gap of 1.73 eV, of which a film 500 nm thick on a mirror, with no reflection at its front, absorbs 13.3 by direct transitions. With only the radiative loss of a perfect absorber with that gap, a film's efficiency would be 17.3%.", "Without the coupling, by the same functional and shift, absorption would reach 1 per μm at 2.60 eV, which is 0.47 eV above its band gap of 2.13 eV; the spread between polarisations would be 0.17 eV; the index at 589 nm would be 3.06; a film's efficiency would be 9.0%."]}, "run_times": {"this_property": ["r²SCAN single point, 2 runs (8 atoms): 8 s (48 k-points) and 18 s (168 k-points) on 4 vCPUs (Intel Xeon).", "r²SCAN single point with band energies, 2 runs (8 atoms, 48 k-points): 13 s (bands at 45 k-points) and 36 s (bands at 113 k-points) on 4 vCPUs (Intel Xeon).", "HSE06 single point with band energies (8 atoms, 48 k-points, bands at 7 k-points): 14 s on 16 vCPUs (AMD EPYC).", "r²SCAN+SOC single point with band energies (8 atoms, 48 k-points, with a search for the band edges over many further k-points): 6 s on 16 vCPUs (AMD EPYC).", "r²SCAN+SOC single point with independent-particle optics (8 atoms, 72 k-points, 1,944-point k-mesh for the optics, 212 bands): 7.6 min on 16 vCPUs (AMD EPYC).", "r²SCAN single point with independent-particle optics (8 atoms, 72 k-points, 1,944-point k-mesh for the optics, 106 bands): 77 s on 16 vCPUs (Intel Xeon).", "r²SCAN single point with independent-particle optics (8 atoms, 80 k-points, 106 bands, k·p interpolation between the k-points): 71 s on 4 vCPUs (Intel Xeon).", "Together these used 2.6 vCPU-hours."]}}